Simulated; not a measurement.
{"formula": "Nb2Ru3Ge2", "space_group": "R3m", "property": "band gap", "method": {"name": "HSE06, without phonons or spin–orbit coupling, but for the values that name the coupling", "program": "dft"}, "notes": ["Coordinates of k are in the reciprocal axes of the conventional cell."], "structure": {"cell": {"a": 4.29, "c": 20.887}, "sites": [["Nb", "3a", 0, 0, 0], ["Nb", "3a", 0, 0, 0.4899], ["Ru", "3a", 0, 0, 0.1223], ["Ru", "3a", 0, 0, 0.6185], ["Ru", "3a", 0, 0, 0.8713], ["Ge", "3a", 0, 0, 0.2527], ["Ge", "3a", 0, 0, 0.7411]], "relaxed_in": "r²SCAN", "starting_structure": "a calculated one from the Open Quantum Materials Database"}, "values": {"band_gap_eV": 0.7, "gap_type": "indirect", "valence_top_at": "Γ", "conduction_bottom_at": "zone-boundary point k = (0, 0.5, 1)", "least_direct_gap_eV": 1.42, "least_direct_gap_at": "zone-boundary point k = (0, 0.5, 1)", "band_gap_with_spin_orbit_eV": 0.68}, "ground_state": {"method": "r²SCAN", "program": "dft", "energy_above_hull_meV_per_atom": 0, "band_gap_eV": 0.27, "magnetic_order": "none"}, "notes_on_the_results": {"notes": ["The gap with spin–orbit coupling is HSE06's, less the 0.02 eV that the coupling takes from the gap in r²SCAN on this structure."], "on_the_method": {"known_error": "In our tests on 13 compounds of Ru, Rh or Os without moments, to which it gave under 2.3 eV, HSE06's gap was always wider than the measured one, by 0.35 eV on average."}}, "run_times": {"this_property": ["HSE06 single point with band energies (7 atoms, 196 k-points, bands at 4 k-points): 24 s on 16 vCPUs (AMD EPYC).", "r²SCAN+SOC single point with band energies (7 atoms, 196 k-points, with a search for the band edges over many further k-points): 16 s on 16 vCPUs (AMD EPYC).", "Together these used 11 vCPU-minutes.", "Of these, the runs added for a study of the band edges with spin–orbit coupling (methods run: r²SCAN+SOC) used 4.3 vCPU-minutes.", "A calculation may also rest on runs that weren't added for it."]}}